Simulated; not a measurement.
{"formula": "CaBi6V4O20", "space_group": "P-1", "property": "phonon spectrum", "method": {"name": "harmonic phonons by finite displacements in r²SCAN", "program": "Our DFT code for the forces and phonopy 4.13 for the interpolation, with our own scripts for the force constants and sums", "known_error": "In our tests of r²SCAN, 11 of 136 crystals with a measured structure had an imaginary mode, and in 7 crystals whose lowest mode was at 20i to 73i cm⁻¹, VASP's lay within 9 cm⁻¹ of it."}, "notes": ["The force constants are from frozen waves at 8 distinct wavevectors, on a superlattice that is at least 14 Å across.", "The LO–TO splitting is from Born charges and ε∞ found by perturbation theory in our DFT code with r²SCAN.", "The optical frequencies at Γ are without the shift of the longitudinal modes.", "The zone's boundary is listed only where a wave doubles the cell.", "The dispersion's lines are in the reciprocal axes of the conventional cell, and run from Γ up to the wave that doubles the primitive cell. A point with * is interpolated, which is least sure for the lowest branches, and can make a real mode imaginary. At ζ = 0 the longitudinal modes have their shift for that direction. Only the lowest and the highest modes are listed, and … stands for the rest.", "A negative frequency is an imaginary one.", "Wavevectors q are in the reciprocal axes of the conventional cell.", "The vibrations are calculated without spin–orbit coupling, which can shift them with such heavy atoms.", "The remaining notes are on the crystal's structure and ground state.", "With spin–orbit coupling a gap in r²SCAN is usually too narrow, so it needn't be nearer the real one than the gap without."], "caution": "Some of these results are doubtful; see the notes after them.", "structure": {"cell": {"a": 7.069, "b": 7.882, "c": 9.441, "alpha": 106.35, "beta": 94.35, "gamma": 112.91}, "sites": [["Ca", "1a", 0, 0, 0], ["Bi", "2i", 0.1975, 0.7113, 0.6714], ["Bi", "2i", 0.3491, 0.1334, 0.5214], ["Bi", "2i", 0.4205, 0.7896, 0.0699], ["V", "2i", 0.0553, 0.2704, 0.7635], ["V", "2i", 0.3363, 0.3845, 0.2543], ["O", "2i", 0.0611, 0.8052, 0.4214], ["O", "2i", 0.0961, 0.2243, 0.2652], ["O", "2i", 0.1181, 0.8355, 0.1341], ["O", "2i", 0.1653, 0.5232, 0.8351], ["O", "2i", 0.2462, 0.1882, 0.7595], ["O", "2i", 0.3366, 0.9094, 0.8939], ["O", "2i", 0.3449, 0.2925, 0.0697], ["O", "2i", 0.3565, 0.6188, 0.3082], ["O", "2i", 0.4488, 0.9651, 0.6286], ["O", "2i", 0.4675, 0.6226, 0.6332]], "relaxed_in": "r²SCAN", "starting_structure": "a calculated one from the Materials Cloud three-dimensional crystals database, as copied in the data set Massive Atomic Diversity"}, "values": {"has_imaginary_modes": true, "most_imaginary_frequency_cm-1": -20, "most_imaginary_at": "q = (1/2, 1/2, 1/2)", "highest_frequency_cm-1": 918, "optical_frequencies_at_gamma_cm-1": [25, 43, 53, 57, 64, 69, 74, 75, 78, 81, 86, 90, 96, 102, 106, 112, 116, 117, 123, 125, 128, 132, 133, 144, 146, 146, 148, 151, 158, 163, 174, 181, 185, 188, 193, 194, 199, 224, 236, 246, 246, 250, 258, 273, 296, 301, 308, 311, 313, 314, 329, 331, 341, 345, 347, 356, 356, 368, 369, 377, 380, 390, 398, 401, 403, 418, 426, 438, 450, 478, 500, 523, 530, 613, 752, 760, 761, 766, 772, 773, 774, 790, 807, 816, 835, 843, 849, 860, 864, 868], "highest_longitudinal_frequency_at_gamma_cm-1": 918, "frequencies_at_zone_boundary_cm-1": {"q = (1/2, 1/2, 1/2)": [-20, 40, 50, 51, 55, 58, 59, 60, 71, 73, 80, 82, 84, 90, 93, 102, 107, 107, 111, 117, 124, 127, 128, 135, 136, 141, 143, 144, 153, 155, 161, 167, 177, 178, 182, 186, 188, 202, 213, 215, 231, 233, 237, 250, 263, 273, 281, 289, 293, 308, 310, 313, 323, 325, 332, 337, 339, 347, 355, 356, 371, 374, 379, 386, 391, 397, 400, 406, 420, 426, 437, 459, 469, 510, 530, 546, 610, 748, 752, 759, 764, 772, 777, 786, 809, 835, 836, 842, 850, 857, 860, 878, 884], "q = (0, 0, 1/2)": [14, 33, 33, 42, 49, 51, 53, 67, 68, 73, 75, 78, 81, 84, 90, 100, 104, 110, 113, 115, 122, 122, 128, 131, 134, 137, 140, 146, 146, 149, 151, 163, 167, 176, 183, 186, 190, 194, 201, 214, 228, 236, 245, 249, 261, 272, 281, 297, 300, 303, 311, 318, 319, 330, 333, 338, 344, 353, 358, 361, 366, 369, 374, 382, 397, 397, 398, 408, 421, 431, 438, 458, 466, 512, 521, 552, 611, 748, 757, 764, 766, 769, 774, 804, 806, 813, 816, 844, 846, 860, 864, 871, 880], "q = (1/2, 0, 1/2)": [19, 34, 42, 49, 51, 54, 64, 65, 67, 75, 79, 84, 86, 91, 93, 99, 102, 107, 113, 118, 119, 126, 129, 133, 136, 142, 144, 150, 155, 159, 162, 163, 172, 173, 180, 182, 197, 200, 220, 222, 228, 229, 240, 252, 256, 269, 272, 293, 295, 307, 311, 312, 322, 329, 336, 338, 341, 344, 348, 362, 372, 380, 387, 389, 392, 396, 406, 412, 420, 422, 445, 458, 462, 501, 514, 540, 616, 748, 753, 765, 768, 778, 783, 790, 801, 825, 832, 846, 850, 853, 863, 882, 882], "q = (0, 1/2, 0)": [23, 30, 39, 44, 50, 53, 53, 65, 67, 73, 74, 79, 80, 84, 94, 100, 101, 107, 108, 112, 117, 118, 122, 133, 135, 137, 140, 140, 148, 151, 152, 160, 161, 165, 179, 181, 193, 201, 206, 207, 228, 236, 244, 252, 254, 266, 273, 286, 302, 304, 304, 308, 315, 331, 338, 340, 342, 353, 362, 365, 365, 376, 379, 384, 390, 399, 404, 409, 428, 437, 441, 450, 488, 506, 532, 557, 612, 755, 760, 761, 764, 769, 771, 784, 788, 802, 835, 843, 848, 857, 858, 864, 911], "q = (1/2, 1/2, 0)": [26, 39, 42, 44, 55, 59, 65, 65, 70, 70, 72, 84, 85, 88, 94, 105, 108, 112, 114, 116, 120, 120, 125, 133, 134, 141, 148, 154, 157, 160, 161, 163, 164, 173, 179, 182, 198, 205, 220, 223, 233, 234, 244, 246, 263, 265, 277, 282, 292, 309, 311, 319, 323, 326, 334, 334, 336, 351, 353, 357, 367, 367, 382, 387, 394, 395, 397, 413, 419, 427, 436, 451, 486, 497, 531, 538, 613, 746, 761, 763, 765, 767, 783, 800, 800, 823, 833, 849, 850, 851, 854, 862, 912], "q = (0, 1/2, 1/2)": [26, 38, 40, 45, 49, 53, 59, 61, 64, 68, 72, 76, 80, 89, 90, 93, 95, 107, 113, 114, 117, 122, 125, 134, 136, 139, 144, 146, 150, 151, 151, 161, 168, 168, 173, 178, 194, 200, 209, 213, 226, 227, 244, 246, 263, 267, 271, 292, 295, 303, 304, 315, 316, 326, 334, 338, 345, 352, 357, 365, 369, 382, 383, 384, 391, 396, 402, 410, 421, 440, 443, 462, 479, 505, 522, 543, 619, 754, 756, 759, 767, 771, 776, 778, 786, 827, 827, 847, 849, 856, 859, 875, 885], "q = (1/2, 0, 0)": [33, 35, 44, 50, 59, 61, 62, 65, 70, 76, 78, 80, 84, 85, 85, 99, 103, 103, 110, 113, 123, 130, 131, 132, 133, 139, 143, 150, 157, 157, 163, 163, 167, 173, 178, 188, 188, 208, 210, 229, 230, 238, 248, 250, 253, 269, 275, 282, 294, 301, 308, 311, 318, 325, 334, 340, 344, 350, 358, 362, 368, 375, 382, 391, 392, 402, 406, 410, 420, 424, 438, 449, 465, 522, 526, 530, 611, 749, 754, 764, 772, 772, 785, 789, 805, 829, 830, 848, 850, 851, 861, 871, 895]}, "dispersion_cm-1": {"(ζ, 0, 0)": {"ζ = 0": [0, 0, 0, 33, 43, 54, 57, 64, 69, 75, 76, 78, 82, 90, 90, 96, 105, "…", 848, 860, 864, 868, 896], "ζ = 1/4*": [20, 28, 34, 44, 45, 56, 60, 64, 69, 74, 76, 82, 84, 86, 90, "…", 849, 855, 863, 870, 895], "ζ = 1/2": [33, 35, 44, 50, 59, 61, 62, 65, 70, 76, 78, 80, 83, 85, 85, "…", 850, 851, 861, 871, 895]}, "(0, ζ, 0)": {"ζ = 0": [0, 0, 0, 25, 43, 53, 57, 64, 69, 75, 77, 78, 84, 86, 90, 96, 106, "…", 849, 859, 860, 864, 912], "ζ = 1/4*": [20, 27, 30, 42, 45, 53, 55, 60, 67, 74, 75, 77, 80, 87, 91, "…", 849, 857, 859, 864, 912], "ζ = 1/2": [23, 30, 39, 44, 50, 53, 53, 65, 67, 73, 74, 79, 80, 84, 94, "…", 848, 857, 858, 864, 911]}, "(0, 0, ζ)": {"ζ = 0": [0, 0, 0, 27, 43, 55, 57, 65, 69, 75, 78, 78, 83, 90, 96, 97, 104, "…", 849, 860, 863, 864, 884], "ζ = 1/4*": [19, 21, 25, 30, 43, 54, 56, 66, 70, 73, 76, 77, 82, 90, 93, "…", 847, 860, 864, 867, 882], "ζ = 1/2": [15, 33, 33, 42, 49, 51, 53, 67, 68, 73, 75, 78, 81, 84, 90, "…", 846, 860, 864, 871, 880]}}, "density_of_states": {"bin_width_cm-1": 50, "percent_of_modes": [5, 12, 14, 10, 6, 6, 9, 9, 5, 2, 3, 0, 1, 0, 1, 7, 5, 4, 0], "percent_imaginary": 0.2}, "mean_frequency_cm-1": null, "zero_point_energy_meV_per_atom": null, "vibrational_entropy_J_per_K_mol_atoms": null, "isochoric_heat_capacity_J_per_K_mol_atoms": null}, "ground_state": {"method": "r²SCAN", "program": "our DFT code", "energy_above_hull_meV_per_atom": 0, "magnetic_order": "none"}, "notes_on_the_results": {"notes": ["There are imaginary modes at 1 of the 8 wavevectors that were calculated. The lowest calculated mode is 20i cm⁻¹ at q = (1/2, 1/2, 1/2). It has 55% of its kinetic energy on Ca, 28% on O and 14% on Bi. Ca moves furthest. So the crystal would probably distort at 0 K, unless zero-point motion prevents it. Heat can make such a structure stable, which harmonic phonons can't show.", "The sums over the modes don't count as values, since they need every mode to be real. With every imaginary mode, which is 0.2% of all, taken as a real one of the same size, the sums over the zone give a mean frequency of 335 cm⁻¹, a zero-point energy of 62.4 meV per atom, and at 298 K an entropy of 24.7 and a heat capacity of 19.4 J/(K·mol of atoms). The lowest gap in the spectrum runs from 574 to 610 cm⁻¹.", "The remaining notes are on the crystal's structure and ground state.", "The ground state's band edges weren't searched for again with spin–orbit coupling, so its gap with that may be too wide.", "Without spin–orbit coupling, a wide gap in r²SCAN of an oxide of Bi is typically within about 10% of the measured edge of absorption."]}, "run_times": {"this_property": ["Our DFT code, r²SCAN single point, 433 runs: from 25 s (31 atoms, 4×4×4 k-mesh) to 3.9 min (62 atoms, 32 k-points) on 16 vCPUs (Intel Xeon), summing to 12 h.", "Our DFT code, r²SCAN DFPT permittivity and Born charges with their ground state (31 atoms, 24 k-points, further k-points of its own for the field's response): 36 s on 16 vCPUs (AMD EPYC).", "phonopy, phonon spectrum and thermal properties from given force constants (31 atoms): 63 s on 4 vCPUs (Intel Xeon).", "phonopy, phonon density of states from given force constants (31 atoms): 17 s on 4 vCPUs (Intel Xeon).", "phonopy, phonon dispersion from given force constants (31 atoms): 2 s on 4 vCPUs (Intel Xeon).", "Together these used 189 vCPU-hours."]}}